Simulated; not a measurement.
{"conductor": "Ir (fcc)", "boundary": "Σ13 (111) twist boundary", "disorientation_deg": 27.8, "series": ["The resistance of grain boundaries in Ir (fcc): twist on (111)", "The resistance of the Σ13 (111) twist boundary in cubic conductors"], "method": "Landauer transmission at zero bias between two semi-infinite perfect crystals, from plane-wave PAW DFT in our DFT code, in r²SCAN, PBEsol, LAK (the meta-GGA of Lebeda, Aschebrock and Kümmel) and PBEsol+SOC (with spin–orbit coupling), all on one structure. The junction's potential comes from a slab of 286 atoms, with about 15 Å or more of each crystal, k-points that span 38 Å or more, a Gaussian smearing of 0.1 eV and no search for lower electronic states. Each crystal's potential comes from a bulk run of its own. The plane waves fade out smoothly around 570 eV in r²SCAN, 330 eV in PBEsol, 570 eV in LAK and 330 eV in PBEsol+SOC. The conductance per area, G, is averaged over the electrons' energies at 300 K, with the atoms at rest, and is summed over 288 inequivalent k-points in r²SCAN, which the program refined. With G₁ and G₂ the perfect crystals' ballistic conductances, the specific resistance is 1/G − (1/G₁ + 1/G₂)/2, a formula that takes the arriving electrons' directions to be randomised. 1 fΩ m² is 10⁻¹⁵ Ω m². In r²SCAN, PBEsol, LAK and PBEsol+SOC we left out the program's second self-consistent run, at 300 K and on refined k-points.", "structure_found_by": "The clean boundary is flat, ordered and at 0 K. 1,908 trials on interatomic potentials, ranked by the learned potential PET-MAD, proposed its forms. r²SCAN relaxed the best in a periodic bicrystal, whose boundaries are about 13 Å apart, and this is the lowest that ended soundly, or the simplest that ties with it. It was then set between two perfect crystals at r²SCAN's lattice, which were held at the offset of that bicrystal's grains, and r²SCAN relaxed the 18 Å between them again, in a slab with about 7 Å or more of each.", "tests": "On 15 ordered grain boundaries in 11 conductors, 25 Å of each crystal in the slab changed the resistance by at most 0.5%. Relaxing a region about 10 Å thicker around each of those boundaries changed its resistance by at most 2%. As a second code, SIESTA with TBtrans repeated 200 of our smaller ordered boundaries in PBEsol, on the same structures and by the same formula. Of those, 95 had a guest, and 183 were drawn at random. It gave no result on 2 more. Our DFT code's whole resistance differed from SIESTA's by a median 1.3%, and by at most 20%.", "lab_check": "This method missed its lab check. As a share of what measured polycrystals show for each boundary crossed, which is itself uncertain by up to twofold, the median resistance of clean coincidence boundaries was about 90% in Al, 20% in Cu and 20% in Ni. Against less certain measurements it was about 50% in Au and 80% in Mo. Aluminium's coherent twin resisted 9 times as much as in its one measurement, in each of two programs. Earlier studies by this method missed too, as real boundaries in bulk metals resisted more than the calculated ones.", "results": {"r²SCAN": {"specific_resistance_fOhm_m2": 0.418, "conductance_per_fOhm_m2": 1.057, "perfect_crystal's_ballistic_conductance_per_fOhm_m2": 1.89, "percent_of_channels_reflected": 44.2, "percent_that_must_reflect_for_want_of_a_channel_at_the_same_wavevector_of_this_cell": 2.0, "program's_estimate_of_the_k_sum's_error_in_the_conductance_percent": 0.8}, "PBEsol": {"specific_resistance_fOhm_m2": 0.409, "conductance_per_fOhm_m2": 1.074, "perfect_crystal's_ballistic_conductance_per_fOhm_m2": 1.92, "percent_of_channels_reflected": 43.9, "percent_that_must_reflect_for_want_of_a_channel_at_the_same_wavevector_of_this_cell": 3.0, "program's_estimate_of_the_k_sum's_error_in_the_conductance_percent": 0.9}, "LAK": {"specific_resistance_fOhm_m2": 0.439, "conductance_per_fOhm_m2": 1.023, "perfect_crystal's_ballistic_conductance_per_fOhm_m2": 1.86, "percent_of_channels_reflected": 44.9, "percent_that_must_reflect_for_want_of_a_channel_at_the_same_wavevector_of_this_cell": 2.0, "program's_estimate_of_the_k_sum's_error_in_the_conductance_percent": 0.9}, "PBEsol+SOC": {"specific_resistance_fOhm_m2": 0.457, "conductance_per_fOhm_m2": 0.9924, "perfect_crystal's_ballistic_conductance_per_fOhm_m2": 1.82, "percent_of_channels_reflected": 45.3, "percent_that_must_reflect_for_want_of_a_channel_at_the_same_wavevector_of_this_cell": 3.0, "program's_estimate_of_the_k_sum's_error_in_the_conductance_percent": 0.6}}, "range_across_methods_as_percent_of_their_mean": 11.1, "resistivity_that_one_such_boundary_across_a_line_every_10_nm_would_add_uOhm_cm": {"r²SCAN": 4.18, "PBEsol": 4.09, "LAK": 4.39, "PBEsol+SOC": 4.57}, "copper_calculated_likewise": {"boundary": "Σ13 (111) twist boundary", "specific_resistance_fOhm_m2": {"r²SCAN": 0.115, "PBEsol": 0.117, "LAK": 0.117}, "this_boundary's_over_that": {"r²SCAN": 3.6, "PBEsol": 3.5, "LAK": 3.8}}, "the_boundary": {"about": "In r²SCAN, for the clean boundary in the periodic bicrystal. A bond joins atoms within 3.28 Å. An atom is disturbed if its neighbours lie, as a root mean square, over a tenth of the shortest bond from their places in either grain.", "lattice_constants_A": [3.845, 3.845, 3.845], "energy_J_m2": 0.919, "excess_volume_A3_per_A2": 0.13, "repeat's_area_A2": 83.2, "the_boundary's_plane_is": "no mirror or glide plane", "disturbed_atoms_per_nm2": 31.2, "net_bonds_missing_per_nm2": 10.8, "shortest_distances_A": {"bicrystal": {"Ir–Ir": 2.54}, "bulk": {"Ir–Ir": 2.72}}}, "its_electrons": {"method": "r²SCAN", "percent_reflected_at_0.15_eV_below_the_Fermi_level_at_it_and_0.15_eV_above": [44, 44, 45], "least_and_most_Bader_charge_e": {"between_the_crystals": {"Ir": [-0.05, 0.04]}, "in_the_lower_crystal": {"Ir": 0.0}}}, "structure": {"repeat_in_the_plane_A": [[9.8028, 0.0, 0.0], [4.9014, 8.4895, 0.0]], "lower_crystal": {"fills_the_heights_below_A": 4.505, "vectors_A": [[0.7541, -2.6122, 0.0], [2.6392, -0.653, 0.0], [1.1311, -1.0884, 2.2199]], "atoms_A": [["Ir", 7.352, 7.075, 5.615]]}, "atoms_between_A": [["Ir", 7.353, 7.07, 5.623], ["Ir", 9.991, 6.422, 5.616], ["Ir", 12.628, 5.767, 5.618], ["Ir", 5.462, 5.117, 5.623], ["Ir", 8.109, 4.462, 5.618], ["Ir", 10.745, 3.81, 5.615], ["Ir", 3.582, 3.157, 5.616], ["Ir", 6.219, 2.504, 5.617], ["Ir", 8.86, 1.851, 5.615], ["Ir", 1.696, 1.201, 5.618], ["Ir", 4.336, 0.543, 5.617], ["Ir", 11.878, 8.382, 5.617], ["Ir", 4.716, 7.732, 5.622], ["Ir", 7.359, 1.423, 7.831], ["Ir", 10.37, 7.936, 7.83], ["Ir", 4.703, 2.073, 7.831], ["Ir", 9.239, 3.376, 7.841], ["Ir", 6.601, 4.033, 7.839], ["Ir", 13.009, 7.288, 7.839], ["Ir", 9.991, 0.766, 7.845], ["Ir", 2.821, 0.11, 7.839], ["Ir", 2.072, 2.724, 7.842], ["Ir", 5.843, 6.64, 7.838], ["Ir", 11.121, 5.332, 7.842], ["Ir", 8.485, 5.986, 7.845], ["Ir", 3.956, 4.68, 7.845], ["Ir", 5.843, 0.981, 10.011], ["Ir", 8.479, 0.328, 10.048], ["Ir", 8.862, 7.514, 10.048], ["Ir", 5.09, 3.59, 10.048], ["Ir", 7.73, 2.946, 10.06], ["Ir", 11.503, 6.854, 10.061], ["Ir", 3.197, 1.632, 10.061], ["Ir", 6.205, 8.168, 10.065], ["Ir", 4.34, 6.19, 10.065], ["Ir", 6.985, 5.564, 10.065], ["Ir", 10.382, 2.293, 10.079], ["Ir", 9.612, 4.883, 10.078], ["Ir", 12.24, 4.256, 10.08], ["Ir", 8.852, 1.845, 12.197], ["Ir", 9.987, 6.433, 12.198], ["Ir", 3.591, 3.155, 12.198], ["Ir", 11.854, 8.401, 12.231], ["Ir", 6.216, 2.479, 12.231], ["Ir", 4.359, 0.555, 12.232], ["Ir", 7.367, 7.106, 12.239], ["Ir", 4.678, 7.727, 12.24], ["Ir", 5.486, 5.087, 12.242], ["Ir", 8.076, 4.476, 12.323], ["Ir", 1.699, 1.168, 12.33], ["Ir", 12.655, 5.79, 12.328], ["Ir", 10.744, 3.812, 12.389], ["Ir", 5.837, 0.991, 14.513], ["Ir", 6.594, 3.636, 14.571], ["Ir", 3.168, 0.327, 14.575], ["Ir", 12.647, 7.502, 14.578], ["Ir", 4.669, 5.566, 14.659], ["Ir", 5.477, 8.205, 14.661], ["Ir", 7.359, 6.187, 14.663], ["Ir", 9.255, 4.248, 14.669], ["Ir", 11.11, 2.323, 14.67], ["Ir", 11.848, 4.892, 14.671], ["Ir", 8.485, 1.647, 14.703], ["Ir", 9.98, 6.859, 14.704], ["Ir", 3.943, 2.958, 14.704], ["Ir", 7.331, 0.547, 16.822], ["Ir", 5.474, 2.51, 16.822], ["Ir", 9.604, 8.409, 16.823], ["Ir", 6.197, 5.124, 16.836], ["Ir", 4.332, 7.102, 16.836], ["Ir", 6.978, 7.729, 16.836], ["Ir", 8.091, 3.171, 16.84], ["Ir", 2.821, 1.857, 16.841], ["Ir", 11.495, 6.439, 16.841], ["Ir", 9.983, 1.214, 16.854], ["Ir", 8.854, 5.779, 16.853], ["Ir", 3.57, 4.475, 16.854], ["Ir", 10.737, 3.822, 16.89], ["Ir", 8.849, 0.124, 19.056], ["Ir", 8.477, 7.307, 19.056], ["Ir", 6.965, 2.079, 19.059], ["Ir", 4.33, 1.428, 19.059], ["Ir", 5.081, 4.037, 19.056], ["Ir", 7.714, 4.693, 19.062], ["Ir", 11.113, 7.961, 19.06], ["Ir", 5.835, 6.652, 19.063], ["Ir", 1.691, 0.77, 19.062], ["Ir", 13.001, 6.005, 19.063], ["Ir", 9.596, 2.731, 19.071], ["Ir", 2.45, 3.381, 19.071], ["Ir", 10.362, 5.356, 19.071], ["Ir", 3.95, 2.952, 21.286], ["Ir", 6.589, 3.602, 21.284], ["Ir", 9.229, 4.26, 21.284], ["Ir", 11.869, 4.91, 21.284], ["Ir", 4.708, 5.561, 21.279], ["Ir", 7.344, 6.222, 21.279], ["Ir", 9.983, 6.87, 21.286], ["Ir", 12.619, 7.525, 21.283], ["Ir", 5.453, 8.175, 21.278], ["Ir", 3.199, 0.342, 21.283], ["Ir", 5.835, 0.993, 21.286], ["Ir", 8.474, 1.646, 21.286], ["Ir", 11.112, 2.299, 21.284]], "upper_crystal": {"fills_the_heights_above_A": 22.396, "vectors_A": [[1.8852, -1.9591, 0.0], [2.6392, 0.653, 0.0], [1.5081, -0.4354, 2.2199]], "atoms_A": [["Ir", 12.244, 3.388, 19.066]]}}, "run_times": ["r²SCAN relaxation between two leads, in our DFT code (182 atoms): 24 s on one H100.", "r²SCAN transmission in our DFT code (286 atoms): 488 s on one H100.", "PBEsol transmission in our DFT code (286 atoms): 455 s on one H100.", "LAK transmission in our DFT code (286 atoms): 517 s on one H100.", "PBEsol+SOC transmission in our DFT code (286 atoms): 4,215 s on one H100."]}